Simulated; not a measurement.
{"formula": "ScVO4", "space_group": "Cmcm", "property": "Seebeck coefficient against doping and temperature", "of": {"carriers": "holes"}, "method": {"name": "Boltzmann equation at a constant relaxation time, on HSE06's bands with spin–orbit coupling, as our own script fitted them to its levels and r²SCAN's", "program": "The DFT code and BoltzTraP2 26.3.1", "known_error": "In our only tests with gaps over 1 eV in r²SCAN, on three oxides and TiCoSb, whose gaps reach 2.2 eV, it fell short of all 14 measured coefficients, typically by a third."}, "notes": ["BoltzTraP2 interpolated the bands from 170 k-points that symmetry leaves distinct, and misses further points near the edges by about 1 meV.", "Each mass is that of one parabolic band with as many holes and the same conductivity or Seebeck coefficient.", "While one sign of carrier conducts, the coefficient depends on how the relaxation time changes with energy, and not on its length. The second set of values has scattering in proportion to the density of states, which in doped crystals missed measurements by more, nearly always falling short, and sometimes had the wrong sign.", "Doping only moves the Fermi level in the static crystal's bands, which is crude at 10²¹ per cm³. Phonon drag and polarons are left out, and whether the crystal can be so doped or so heated isn't calculated.", "The remaining notes are on the crystal's structure and ground state.", "In our tests on thirteen oxides of pentavalent V, the gap in r²SCAN was from 13% narrower than the measured one to 30% wider, and more often wider."], "caution": "Some of these results are doubtful; see the notes after them.", "structure": {"cell": {"a": 5.682, "b": 8.43, "c": 6.518}, "sites": [["Sc", "4a", 0, 0, 0], ["V", "4c", 0, 0.3599, 0.25], ["O", "8f", 0, 0.2449, 0.0433], ["O", "8g", 0.24, 0.9752, 0.25]], "relaxed_in": "r²SCAN", "starting_structure": "a calculated one from the Open Quantum Materials Database"}, "values": {"net_doping_per_cm3": [1e+18, 1e+19, 1e+20, 1e+21], "seebeck_coefficient_microvolt_per_K": {"300 K": [721, 522, 324, 129], "600 K": [779, 581, 383, 185], "900 K": [812, 614, 416, 217]}, "seebeck_coefficient_with_scattering_by_density_of_states_microvolt_per_K": {"300 K": [712, 514, 316, 122], "600 K": [767, 569, 370, 172], "900 K": [793, 594, 396, 195]}, "seebeck_coefficient_by_axis_microvolt_per_K": {"a": {"300 K": [717, 519, 320, 126], "600 K": [775, 577, 378, 181], "900 K": [807, 608, 410, 211]}, "b": {"300 K": [736, 537, 338, 140], "600 K": [790, 592, 393, 194], "900 K": [821, 622, 424, 224]}, "c": {"300 K": [740, 542, 344, 151], "600 K": [821, 623, 425, 231], "900 K": [884, 686, 488, 294]}}, "conductivity_over_relaxation_time_1e18_per_ohm_m_s": {"300 K": [0.013, 0.13, 1.3, 12], "600 K": [0.012, 0.12, 1.2, 12], "900 K": [0.011, 0.11, 1.1, 11]}, "conductivity_over_relaxation_time_by_axis_1e18_per_ohm_m_s": {"a": {"300 K": [0.03, 0.3, 3.0, 30], "600 K": [0.028, 0.28, 2.8, 28], "900 K": [0.026, 0.26, 2.5, 25]}, "b": {"300 K": [0.0064, 0.064, 0.65, 7.0], "600 K": [0.0069, 0.069, 0.69, 7.0], "900 K": [0.0066, 0.066, 0.66, 6.6]}, "c": {"300 K": [0.00087, 0.0087, 0.088, 0.96], "600 K": [0.0011, 0.011, 0.11, 1.1], "900 K": [0.0013, 0.013, 0.13, 1.3]}}, "fermi_level_below_the_valence_band_top_eV": {"300 K": [-0.16, -0.1, -0.04, 0.04], "600 K": [-0.36, -0.25, -0.12, 0.01], "900 K": [-0.58, -0.4, -0.22, -0.03]}, "conductivity_mass_in_electron_masses": {"300 K": [2.2, 2.2, 2.2, 2.3], "600 K": [2.3, 2.3, 2.3, 2.4], "900 K": [2.5, 2.5, 2.5, 2.6]}, "seebeck_mass_in_electron_masses": {"300 K": [5.8, 5.8, 5.7, 5.0], "600 K": [4.6, 4.6, 4.5, 4.2], "900 K": [3.9, 3.9, 3.9, 3.7]}, "highest_power_factor_over_relaxation_time_1e10_W_per_m_K2_s": {"300 K": 22, "600 K": 41, "900 K": 51}, "doping_at_that_power_factor_per_cm3": {"300 K": 6e+20, "600 K": 1e+21, "900 K": 1e+21}, "seebeck_coefficient_at_that_power_factor_microvolt_per_K": {"300 K": 167, "600 K": 185, "900 K": 217}, "gap_of_these_bands_eV": 4.63}, "ground_state": {"method": "r²SCAN", "program": "dft", "energy_above_hull_meV_per_atom": 13, "magnetic_order": "none"}, "notes_on_the_results": {"notes": ["The bands are r²SCAN's, corrected by a fit to HSE06's own levels at 42 k-points. Near the edges the fit misses a point that is left out of it by about 2 meV, on average.", "The bands have a gap of 4.63 eV, against a gap of 3.44 eV in r²SCAN with spin–orbit coupling.", "Within 0.3 eV of their top, the valence bands have maxima at the zone-boundary point k = (0, 0, 0.5) (one valley, shared by 2 bands). Here k is in the reciprocal axes of the conventional cell. Valleys with a barrier of under 15 meV between them count as one.", "The values without an axis are for grains of all orientations side by side. It can conduct under 5% as well along c as it does at best, so the coefficient there is of little use.", "The highest power factor is sought among the dopings of 10¹⁷ to 10²¹ per cm³ that give the coefficient the carriers' own sign, and leave the Fermi level within 0.5 eV of the gap. At 600 and 900 K it is still rising at one of those limits.", "The remaining notes are on the crystal's structure and ground state.", "The crystal lies 13 meV per atom above another structure of this formula, a measured one (COD 4501809) in space group I4_1/amd."]}, "run_times": {"this_property": ["r²SCAN+SOC single point with band energies, 5 runs (12 atoms, 60 k-points): from 8 s (bands at 12 k-points) to 18 s (bands at 52 k-points) on 16 vCPUs, summing to 64 s.", "Gaussian-process model of a hybrid's correction to the bands, 3 runs: 2 to 3 s each on 4 vCPUs (AMD EPYC), summing to 7 s.", "HSE06+SOC single point with band energies, 2 runs (12 atoms, 36 k-points, light settings): 38 s (bands at 12 k-points) and 44 s (bands at 18 k-points) on 16 vCPUs (AMD EPYC).", "BoltzTraP2, band interpolation and Boltzmann transport (12 atoms, 14 bands, 170 irreducible k-points): 9 s on 4 vCPUs (AMD EPYC).", "BoltzTraP2, band interpolation and search for valleys (12 atoms, 14 bands, 170 irreducible k-points): 4 s on 4 vCPUs (AMD EPYC).", "Together these used 40 vCPU-minutes."]}}